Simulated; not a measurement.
{"formula": "Tl2PbNpCl8", "space_group": "P2/m", "property": "magnetic ground state among collinear orders", "method": {"name": "r²SCAN+U (U = 1 eV on Np)", "program": "dft", "known_error": "Our tests don't give its error for the magnetic order of a compound of Np or Pu, and it can choose the wrong order, or give one to a crystal that really has none."}, "notes": ["The moments are spins alone, and a site's is that within a sphere whose radius is about 0.4 of its atom's shortest bond.", "The values with spin–orbit coupling rest on a further run, with no atom moved and the spins started along c. All the others leave it out. A small change in an actinide's spin doesn't show that the coupling matters little.", "The moments on neptunium are the spins alone, without the orbital moment, which opposes the spin and is usually as large or larger. The real moments on neptunium, and their order, may be quite different, or they may vanish."], "caution": "Some of these results are doubtful; see the notes after them.", "structure": {"cell": {"a": 7.26, "b": 8.675, "c": 6.672, "beta": 93.44}, "sites": [["Tl", "2i", 0, 0.2486, 0], ["Pb", "1g", 0.5, 0, 0.5], ["Np", "1h", 0.5, 0.5, 0.5], ["Cl", "2m", 0.2588, 0, 0.1523], ["Cl", "2n", 0.3099, 0.5, 0.1633], ["Cl", "4o", 0.2884, 0.275, 0.6274]], "relaxed_in": "r²SCAN+U (U = 1 eV on Np)", "starting_structure": "a calculated one from the Alexandria database"}, "values": {"magnetic_order": "ferromagnetic", "kind_of_order_is_decided_in_this_method": false, "net_moment_μB_per_formula_unit": 3.0, "magnetisation_T": 0.083, "site_moments_μB": {"Np": 2.86}, "with_spin_orbit": {"sizes_of_spin_moments_μB": {"Np": 2.72}, "net_spin_moment_μB_per_formula_unit": 2.88}, "without_it_on_the_same_k_points": {"sizes_of_spin_moments_μB": {"Np": 2.86}, "net_spin_moment_μB_per_formula_unit": 3.0}, "list_of_orders": [{"order": "spins opposed in all of the Np–Np pairs at 6.67 Å, all at 7.26 Å and none at 8.67 Å", "energy_meV_per_magnetic_atom": -0.7}, {"order": "spins opposed in all of the Np–Np pairs at 6.67 Å, all at 7.26 Å and all at 8.67 Å", "energy_meV_per_magnetic_atom": -0.6}, {"order": "spins opposed in none of the Np–Np pairs at 6.67 Å, none at 7.26 Å and all at 8.67 Å", "energy_meV_per_magnetic_atom": -0.6}, {"order": "spins opposed in none of the Np–Np pairs at 6.67 Å, all at 7.26 Å and none at 8.67 Å", "energy_meV_per_magnetic_atom": -0.4}, {"order": "parallel spins", "energy_meV_per_magnetic_atom": 0}]}, "ground_state": {"method": "r²SCAN+U", "program": "dft", "energy_above_hull_meV_per_atom": 62}, "notes_on_the_results": {"notes": ["By their coarse meshes of k-points, the list's energies can be several meV off.", "The lowest orders that were compared lie within 1 meV per magnetic atom of each other, so in this method the crystal would order only below about 10 K, if at all, unless other pairs of spins couple more strongly.", "The magnetic order is undecided, since the lowest states are too close to rank with confidence. One of them has opposed spins and no net moment, and the values are for another.", "No state is clearly lower than this one, of those found from 13 collinear starts. The list's distances and energies, per Np, are from rougher runs with fewer k-points, on the structure relaxed from parallel spins. With the full k-points, and relaxed only where that promised a gain, the best other state lies 0.1 meV per Np lower. That is so slight that parallel spins are shown by convention. The gap depends on the order: in r²SCAN+U and on the same k-points, another state, with opposed spins and no net moment, has a gap that is 0.06 eV wider. The list leaves out further states, from −0.3 up.", "The electrons with a U may settle in several states, and this is the lowest that a search found in this cell."]}}